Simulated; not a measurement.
{"title": "Selective deposition: binding and first reactions of RuCpEt(CO)₂ [dicarbonyl(cyclopentadienyl)(ethyl)ruthenium] on bare cubic TaN(100), distorted", "notation": "A star marks what is bound to the surface. Cp is cyclopentadienyl, Et is ethyl and CO is carbonyl.", "series": [{"series": "Selective deposition: RuCpEt(CO)₂ [dicarbonyl(cyclopentadienyl)(ethyl)ruthenium] on each surface", "what_changes": "the surface"}, {"series": "Selective deposition: each precursor on bare cubic TaN(100), distorted", "what_changes": "the precursor"}], "method": {"slab": "The slab was cut from the bulk crystal, with 3 atomic layers. The lowest is held at the bulk's places. The best arrangements from annealing with the learned potential PET-MAD-S were at most 0.01 eV lower in DFT. For this record DFT relaxed all but the 32 held atoms of the slab's 96 (Ta₄₈N₄₈), in a periodic cell of 12.41 by 12.41 Å at 90° (1.54 nm²) that is 27.5 Å high.", "dft": "Plane-wave PAW DFT, with a cutoff of 540 eV (around which the plane waves fade out), a 3×3 mesh of k-points centred on Γ, Gaussian smearing of 0.2 eV and a dipole correction. Each gas is one molecule in a box, at the same cutoff. Structures were converged on r²SCAN+rVV10's own forces, to 0.03 eV/Å unless a doubt says otherwise, by our optimiser, in which a learned potential only chooses the next point. Each energy is then a single point with a search for lower electronic states, magnetic ones included. The values in optB88-vdW, rev-vdW-DF2 and RPBE are such single points on r²SCAN+rVV10's structures, and not those methods' own minima or saddles. RPBE has no dispersion term, so can put a state that dispersion binds, as it does a large adsorbed molecule, far too high.", "search_for_poses": "Poses of the whole molecule were proposed by the learned potential PET-MAD-S 1.6.0 and another learned potential, from 240 starts and by brief heating. DFT relaxed 6 of the lowest. The bound state is the lowest that stayed whole, of those and of the reactions' own starts, and a lower one may exist.", "search_for_reactions": "The sorts of reaction were chosen by rule, from the molecule's groups and the face's sites. Each was searched with the potential PET-MAD (PET-MAD-S 1.6, learned from r²SCAN without spin), with D3(BJ) added, from many docked starts at a few sites of each kind and from the lowest poses, by climbing from half-made bonds and by driving them. It would flatten this face, so its forces on the face's atoms were shifted to vanish at DFT's structure. DFT followed the likeliest paths of the likeliest sorts, going by their tops and by how firmly their products are held. A product is its own path's, and a lower one may lie at another site. A saddle has a negative curvature in DFT, and was followed down on both sides. No barrier was searched for between the gas, the bound state and a path's own start. A lower path, or another reaction altogether, may exist.", "warnings": "The optimiser's points go through the program's interface for dynamics, which can warn of a trajectory's energy whenever the search jumps to an unrelated structure. A real change of electronic state at a given structure shows against its single point, and is then listed as a doubt.", "states": "All of these are r²SCAN+rVV10's, unless a key names another method. An atom's number is its place in the cell, and a bonded neighbour is any atom within about 1.3 times the sum of the covalent radii, which at a saddle can be a mere contact. Energies count from the surface before the step, with any arriving gas far away. An imaginary wavenumber is from DFT's curvature along a direction that the optimiser's model gave, so its size is a lower limit. Atoms' moments are Hirshfeld's. Where a molecule has no bound empty level, its LUMO is a state of its box. A d band's centre is taken from 10 eV below the Fermi level to 5 eV above. The dipole is the whole cell's, and is positive where its positive end is on top. Lists of vibrations hold the other atoms still, and so can give a smaller imaginary one. Positions are those of the molecule and the atoms that hold it, with the vacuum along +z."}, "known_errors": ["This method's transition states missed our check against measurements: r²SCAN+rVV10 put 18 of 19, mostly of small molecules on silicon and metals, lower against the gas than experiments do, and was off by 0.38 eV on average (76% of their mean size, or 3.7 decades in a rate at 250 °C), and rev-vdW-DF2 by 0.30 eV (59%). A second check judged r²SCAN+rVV10's mean errors by pass marks that we fixed beforehand. Its measurements are mostly of small molecules, and its desorptions mostly of weakly bound ones, near 200 K. The 55 free-energy barriers to desorption from metals were 22% off, mostly too high, which passes, but is no better than guessing one value for all (rev-vdW-DF2 was 30% off, mostly too low, and misses). Without Au and Ag r²SCAN+rVV10's error is 32%, which would miss. The 31 on bare oxides and graphite were 18% off, which passes (rev-vdW-DF2 was 29% off, and misses). The 20 prefactors of desorption were 1.5 decades off, mostly too high, which only just passes, but is no better than guessing one value for all. The 16 free-energy barriers to a first reaction on metals were 26% off, mostly too low, which misses (rev-vdW-DF2 was 26% off, mostly too low, and misses). The 14 free-energy barriers to a layer's decomposition on metals were 51% off, mostly too high, which misses, and is no better than guessing one value for all (rev-vdW-DF2 was 50% off, and misses). The worst was four times too high, in a perfect layer that left its fragments no free site, and 3 more layers gave no value. The 10 chances that a precursor reacts at a collision were 4.2 decades off, too high in 8, which misses, and is no better than guessing one value for all (rev-vdW-DF2 was 4.0 decades off, too high in 8, and misses). About half of those references are our estimates from the dose that saturates a face, whereas the calculation is for its best site. The 12 chances that H₂ or CH₄ reacts at a collision with a metal were 1.6 decades off, too high in 12, which passes (rev-vdW-DF2 was 1.0 decades off, too high in 10, and passes). The 43 full layers' densities were 27% off, which misses. On metals the outcome was right for 42 of 43 molecules that react on heating, and 18 of 27 that leave whole, which misses. Another 5 of its slowest cases hadn't ended. No rate was checked for a precursor of Mo, Ru or Hf, on a native oxide, or for any precursor on a layer.", "In r²SCAN+rVV10, 39 bound states moved by 0.02 eV on average (1% of the binding), and by 0.2 eV at most. The tops of 34 fastest reactions moved by 0.11 eV (11% of the barrier): four were lower by 0.1 to 0.5 eV, and three were higher, the worst by 0.8 and 1.2 eV. Once a slower reaction's top fell by 0.5 eV, which made it the fastest. Both searches share their potentials and their rules for sites, so they can miss the same path.", "Outside the rates, energies are electronic ones, extrapolated to no smearing, with no zero-point, thermal or entropy terms and no spin–orbit coupling. They hold for this slab and coverage, and the slab's size wasn't varied for this case.", "The face is one ideal slab, without steps, defects or impurities other than any that its description names, and it carries one such molecule in each cell.", "These are calculated steps on ideal slabs, and no forecast of whether or where a film grows, even where the methods agree. A rule that we built on such steps called 22 of 50 published cases of selective deposition rightly (44%), where always saying “no selectivity” gets 25.", "The TaN(100) slab isn't in its lowest form. The values here count from the slab as it was prepared, unless they say otherwise. We didn't test whether a state has taken a lower form.", "Our TaN(100) has only three planes, which may be too few. "], "doubts": ["Real cubic TaN has vacancies. This perfect, thin slab distorts, which lifts one top N in four and lowers the energy by about 0.17 eV for each top Ta. That pattern is this cell's, not a measured one, and an adsorbate can change it.", "Some of these results are doubtful; see the notes after them."], "binding": {"value": {"quantity": "adsorption energy, which is negative where it binds. With its sign turned it's the barrier to desorption, if none lies in the way of adsorption", "eV": {"r²SCAN+rVV10": -2.98, "optB88-vdW": -2.66, "rev-vdW-DF2": -2.53, "RPBE": -0.54}, "agreement": "The slab's 3 methods with dispersion agree on the sign, and span 0.45 eV, or 15% of r²SCAN+rVV10's value. RPBE, without dispersion, has the same sign as r²SCAN+rVV10."}, "relaxed_poses_above_the_lowest_in_r²SCAN+rVV10_eV": "0.00, 0.06, 0.07 (it reacted), 0.09 (it reacted), 0.14, 0.31 (it reacted). These are the relaxations' own energies, before any search for a lower magnetic state.", "held_by": "4 bonds between its C and the face's Ta and 2 bonds between its O and the face's Ta", "shortest_distances_Å": {"its C to the face's Ta": 2.17, "its O to the face's Ta": 2.13}, "its_most_stretched_bond": "C–O, by 9%", "states": {"the surface alone": {"bonded_neighbours_Å": {"Ta74": "N58 2.12, N90 2.15, N89 2.19, N86 2.20, N85 2.38"}, "bader_charges_e": {"Ta74": 1.82}, "moments_muB": {"cell": 0.01, "Ta74": 0.04}, "work_function_eV": 3.34, "d_band_centres_from_the_fermi_level_eV": {"Ta74": -0.01}, "dipole_e_Å": 0.37}, "the free molecule": {"bonded_neighbours_Å": {"Ru97": "8 C at 1.85 to 2.30", "C115": "O116 1.15, Ru97 1.85", "C117": "O118 1.15, Ru97 1.85"}, "bader_charges_e": {"Ru97": 0.85, "C115": 0.98, "C117": 0.98}, "homo_lumo_gap_eV": {"r²SCAN+rVV10": 4.11}}, "the bound molecule": {"bonded_neighbours_Å": {"Ta74": "C115 2.17, C117 2.18, N90 2.24, N86 2.29, N89 2.29, N85 2.34, N58 2.49", "Ru97": "8 C at 1.88 to 2.33", "C115": "O116 1.26, Ru97 1.88, Ta74 2.17, Ta75 2.52", "C117": "O118 1.25, Ru97 1.88, Ta74 2.18, Ta73 2.78"}, "bader_charges_e": {"Ta74": 2.11, "Ru97": 0.8, "C115": 0.34, "C117": 0.41, "sum over the atoms from the gas": -1.46}, "moments_muB": {"cell": 1.2, "Ta74": 0.02, "Ru97": 0.01, "C115": 0.0, "C117": 0.0}, "work_function_eV": 3.1, "dipole_e_Å": 0.54}}, "vibrations": {"method": "r²SCAN+rVV10, harmonic, with imaginary wavenumbers written as negative", "moving_atoms": "C9H10O2Ru", "zero_point_energy_less_the_reactants_eV": -0.04, "wavenumbers_per_cm": [3245, 3238, 3227, 3219, 3213, 3069, 3037, 3019, 2975, 2808, 1477, 1469, 1463, 1454, 1446, 1424, 1415, 1382, 1373, 1368, 1281, 1214, 1143, 1132, 1075, 1070, 1030, 1025, 1020, 953, 918, 906, 894, 850, 843, 836, 801, 791, 740, 647, 630, 603, 599, 552, 532, 516, 488, 483, 403, 356, 316, 301, 290, 274, 260, 195, 192, 159, 147, 131, 106, 94, 72, 53, 36, 32]}, "positions_Å": "N58 10.88 7.63 8.25; Ta73 10.94 4.59 10.27; Ta74 10.87 7.87 10.73; Ta75 10.88 10.74 10.29; N85 9.24 6.23 10.30; N86 9.15 9.30 10.27; N89 12.48 6.28 10.36; N90 12.57 9.27 10.33; Ru97 10.67 7.87 13.56; C98 11.22 9.04 15.50; C99 12.41 8.52 14.92; C100 12.34 7.10 14.94; C101 11.10 6.73 15.53; C102 10.41 7.93 15.85; H103 10.97 10.08 15.61; H104 13.23 9.11 14.52; H105 13.09 6.42 14.57; H106 10.74 5.73 15.68; H107 9.42 7.99 16.29; C108 7.91 9.26 13.78; C109 8.53 7.91 13.48; H110 6.81 9.23 13.73; H111 8.24 10.03 13.06; H112 8.19 9.63 14.77; H113 8.20 7.56 12.48; H114 8.16 7.14 14.16; C115 10.79 9.31 12.35; O116 10.87 10.56 12.41; C117 10.77 6.42 12.35; O118 10.85 5.17 12.36"}, "notes_on_the_binding": ["In optB88-vdW the atoms' moments differ much from r²SCAN+rVV10's in the surface alone and the bound molecule.", "In rev-vdW-DF2 the atoms' moments differ much from r²SCAN+rVV10's in the surface alone and the bound molecule.", "In RPBE the atoms' moments differ much from r²SCAN+rVV10's in the surface alone and the bound molecule."], "reactions": [{"sort": "scission of its Ru–Et bond", "equation": "RuCpEt(CO)₂ → Ru(C₅H₅)(CO)₂* + Et*", "reacting_bonds": {"where_the_path's_search_began": "with the molecule's Ru brought to a Ta atom bonded to five N, and its C to a Ta atom bonded to five N", "bonds_to_break": ["Ru97–C109"], "pairs_that_the_search_drew_together": ["Ru97–Ta74", "C109–Ta70"]}, "outcome": "One saddle was found on the path. The product has a lower form, which a learned potential found and DFT relaxed, and the way to it wasn't calculated. The reaction energy is that form's.", "doubts": ["Some of these results are doubtful; see the notes after them."], "values": [{"quantity": "barrier, from the bound molecule to the highest saddle", "eV": {"r²SCAN+rVV10": 0.58, "optB88-vdW": 0.62, "rev-vdW-DF2": 0.58, "RPBE": 0.71}, "agreement": "The slab's 3 methods with dispersion span 0.04 eV, or 7% of r²SCAN+rVV10's value."}, {"quantity": "energy of the highest saddle, from the reactants apart", "eV": {"r²SCAN+rVV10": -2.4, "optB88-vdW": -2.04, "rev-vdW-DF2": -1.95, "RPBE": 0.18}, "agreement": "The slab's 3 methods with dispersion agree on the sign, and span 0.45 eV, or 19% of r²SCAN+rVV10's value. RPBE, without dispersion, has the opposite sign to r²SCAN+rVV10."}, {"quantity": "reaction energy with all the products on the surface, from the reactants apart", "eV": {"r²SCAN+rVV10": -4.21, "optB88-vdW": -3.77, "rev-vdW-DF2": -3.55, "RPBE": -1.63}, "agreement": "The slab's 3 methods with dispersion agree on the sign, and span 0.66 eV, or 16% of r²SCAN+rVV10's value. RPBE, without dispersion, has the same sign as r²SCAN+rVV10."}], "notes": ["In optB88-vdW the atoms' moments differ much from r²SCAN+rVV10's in the surface before the step, the path's start, the saddle, the path's end and the settled product.", "In rev-vdW-DF2 the atoms' moments differ much from r²SCAN+rVV10's in the surface before the step, the path's start, the saddle, the path's end and the settled product.", "In RPBE the atoms' moments differ much from r²SCAN+rVV10's in the surface before the step, the path's start, the saddle, the path's end and the settled product."], "states": [{"state": "the path's start", "is": "a minimum", "energy_eV": -2.98, "lengths_Å": {"Ru97–C109": 2.15, "Ru97–Ta74": 2.84, "C109–Ta70": 3.4}, "bonded_neighbours_Å": {"Ta70": "N54 2.12, N81 2.17, N85 2.17, N86 2.20, N82 2.21", "Ta74": "C115 2.17, C117 2.17, N90 2.24, N86 2.30, N89 2.30, N85 2.34, N58 2.48", "Ru97": "8 C at 1.88 to 2.34", "C109": "H114 1.09, H113 1.11, C108 1.52, Ru97 2.15"}, "bader_charges_e": {"Ta70": 1.96, "Ta74": 2.11, "Ru97": 0.8, "C109": -0.12, "sum over the atoms from the gas": -1.46}, "moments_muB": {"cell": 1.11, "Ta70": 0.03, "Ta74": 0.01, "Ru97": 0.01, "C109": 0.0}, "work_function_eV": 3.1, "dipole_e_Å": 0.53, "other_bonds_since_the_reactants": "Ta73–C117, Ta73–O118, Ta74–C115, Ta74–C117, Ta75–C115 and Ta75–O116 formed"}, {"state": "the saddle", "is": "a saddle", "energy_eV": -2.4, "lengths_Å": {"Ru97–C109": 2.42, "Ru97–Ta74": 2.87, "C109–Ta70": 2.45}, "imaginary_wavenumber_per_cm": 499, "bonded_neighbours_Å": {"Ta70": "N81 2.18, N85 2.19, N86 2.20, N82 2.20, N54 2.22, H113 2.26, C109 2.45", "Ta74": "C117 2.16, C115 2.18, N90 2.23, N89 2.26, N85 2.35, N86 2.35, N58 2.46", "Ru97": "8 C at 1.91 to 2.42", "C109": "H114 1.08, H113 1.10, C108 1.50, Ru97 2.42, Ta70 2.45"}, "bader_charges_e": {"Ta70": 2.06, "Ta74": 2.08, "Ru97": 0.76, "C109": -0.42, "sum over the atoms from the gas": -1.58}, "moments_muB": {"cell": -0.21, "Ta70": 0.0, "Ta74": 0.0, "Ru97": 0.0, "C109": 0.0}, "work_function_eV": 3.04, "dipole_e_Å": 0.59, "other_bonds_since_the_reactants": "Ta70–H113, Ta73–C117, Ta73–O118, Ta74–C115, Ta74–C117, Ta75–C115 and Ta75–O116 formed"}, {"state": "the path's end", "is": "a minimum", "energy_eV": -4.03, "lengths_Å": {"Ru97–C109": 3.76, "Ru97–Ta74": 2.78, "C109–Ta70": 2.22}, "bonded_neighbours_Å": {"Ta70": "N86 2.18, N85 2.19, N81 2.19, N82 2.20, N54 2.37, C109 2.22", "Ta74": "C115 2.17, C117 2.18, N90 2.26, N89 2.29, N85 2.30, N86 2.31, N58 2.62", "Ru97": "C117 1.86, C115 1.86, C102 2.26, C100 2.26, C101 2.26, C98 2.27, C99 2.27", "C109": "H113 1.10, H114 1.10, C108 1.53, Ta70 2.22"}, "bader_charges_e": {"Ta70": 2.17, "Ta74": 2.06, "Ru97": 0.65, "C109": -0.37, "sum over the atoms from the gas": -2.09}, "moments_muB": {"cell": -0.31, "Ta70": 0.0, "Ta74": 0.0, "Ru97": 0.0, "C109": 0.0}, "work_function_eV": 3.5, "dipole_e_Å": 0.17, "other_bonds_since_the_reactants": "Ta73–C117, Ta73–O118, Ta74–C115, Ta74–C117, Ta75–C115 and Ta75–O116 formed, and N58–Ta74 parted"}, {"state": "the settled product", "bonded_neighbours_Å": {"Ta70": "N85 2.14, N86 2.15, N81 2.18, N82 2.25, N54 2.36, C109 2.21", "Ta74": "C115 2.17, C117 2.18, N86 2.27, N90 2.27, N85 2.28, N89 2.33, N58 2.62", "Ru97": "C117 1.85, C115 1.86, C98 2.26, C102 2.26, C100 2.27, C99 2.27, C101 2.27", "C109": "H114 1.10, H113 1.10, C108 1.53, Ta70 2.21"}, "bader_charges_e": {"Ta70": 2.21, "Ta74": 2.06, "Ru97": 0.64, "C109": -0.38}, "moments_muB": {"cell": 0.97, "Ta70": 0.0, "Ta74": 0.0, "Ru97": 0.0, "C109": 0.0}, "work_function_eV": 3.5, "dipole_e_Å": 0.17}], "vibrations_at_its_top": {"method": "r²SCAN+rVV10, harmonic, with imaginary wavenumbers written as negative", "moving_atoms": "C9H10O2Ru", "zero_point_energy_less_the_reactants_eV": -0.09, "wavenumbers_per_cm": [3245, 3237, 3232, 3220, 3219, 3186, 3071, 3027, 2969, 2902, 1486, 1463, 1456, 1446, 1438, 1406, 1395, 1374, 1367, 1339, 1281, 1173, 1129, 1076, 1071, 1064, 1043, 1029, 1006, 915, 909, 850, 846, 841, 828, 811, 807, 796, 717, 606, 598, 593, 580, 516, 504, 484, 469, 392, 353, 340, 305, 285, 274, 214, 209, 186, 165, 156, 140, 126, 97, 74, 58, 49, 36, -511]}, "positions_Å": {"the saddle": "N54 7.72 7.96 8.08; N58 10.90 7.62 8.25; Ta70 7.66 7.72 10.28; Ta73 10.94 4.57 10.27; Ta74 10.91 7.83 10.70; Ta75 10.91 10.73 10.29; N81 6.16 6.18 10.64; N82 6.17 9.32 10.49; N85 9.26 6.22 10.30; N86 9.15 9.33 10.25; N89 12.50 6.26 10.35; N90 12.59 9.25 10.34; Ru97 10.27 7.84 13.50; C98 9.82 8.69 15.58; C99 11.18 8.92 15.28; C100 11.83 7.65 15.11; C101 10.86 6.63 15.37; C102 9.62 7.26 15.62; H103 9.07 9.44 15.75; H104 11.65 9.88 15.15; H105 12.87 7.49 14.88; H106 11.03 5.57 15.29; H107 8.69 6.76 15.81; C108 6.94 8.28 13.59; C109 7.99 7.64 12.71; H110 5.93 7.99 13.27; H111 6.99 9.37 13.53; H112 7.03 8.01 14.64; H113 8.71 8.30 12.20; H114 8.08 6.57 12.71; C115 10.74 9.27 12.32; O116 10.92 10.52 12.41; C117 10.72 6.41 12.31; O118 10.86 5.16 12.36", "the settled product": "N54 7.78 7.94 8.03; N58 10.83 7.61 8.22; Ta70 7.72 7.70 10.37; Ta73 10.77 4.61 10.31; Ta74 10.89 7.85 10.82; Ta75 10.83 10.73 10.32; N81 6.17 6.15 10.39; N82 6.16 9.33 10.34; N85 9.30 6.27 10.38; N86 9.19 9.27 10.37; N89 12.46 6.22 10.27; N90 12.54 9.30 10.24; Ru97 11.27 7.83 13.58; C98 10.44 8.15 15.66; C99 11.56 9.02 15.50; C100 12.72 8.22 15.28; C101 12.32 6.85 15.34; C102 10.92 6.81 15.57; H103 9.42 8.45 15.84; H104 11.52 10.10 15.49; H105 13.72 8.59 15.12; H106 12.97 6.00 15.20; H107 10.32 5.92 15.64; C108 7.60 6.11 13.17; C109 7.51 7.51 12.57; H110 8.57 5.64 12.95; H111 6.81 5.46 12.78; H112 7.50 6.10 14.26; H113 6.53 7.95 12.84; H114 8.27 8.16 13.03; C115 11.01 9.28 12.45; O116 10.94 10.55 12.40; C117 11.03 6.39 12.44; O118 10.95 5.13 12.37"}, "notes_on_the_results": {"doubts": ["The single point of the surface before the step has a force of 0.10 eV/Å, where the run that made its structure had 0.03. That run had no spin, and the single point has moments.", "The single point of the path's start has a force of 0.13 eV/Å, where the run that made its structure had 0.02. That run had no spin, and the single point has moments.", "The single point of the saddle has a force of 0.17 eV/Å, where the run that made its structure had 0.02. That run had no spin, and the single point has moments.", "The single point of the path's end has a force of 0.13 eV/Å, where the run that made its structure had 0.03. That run had no spin, and the single point has moments.", "The single point of the settled product has a force of 0.19 eV/Å, where the run that made its structure had 0.03. That run had no spin, and the single point has moments."]}}, {"sort": "a reaction in which its C bonds to the face's N", "equation": "RuCpEt(CO)₂ → RuC₉H₁₀O₂*, with new covalent bonds", "reacting_bonds": {"where_the_path's_search_began": "as in a pose that reacted while it was relaxed", "bonds_to_form": ["C117–N82"], "pairs_that_the_search_drew_together": ["O116–Ta69", "C115–Ta70", "C117–Ta70", "O118–Ta71", "H111–Ta74"]}, "outcome": "One saddle was found on the path. The product has a lower form, which a learned potential found and DFT relaxed, and the way to it wasn't calculated. The reaction energy is that form's.", "doubts": ["Some of these results are doubtful; see the notes after them."], "values": [{"quantity": "barrier, from the bound molecule to the highest saddle", "eV": {"r²SCAN+rVV10": 0.79, "optB88-vdW": 0.97, "rev-vdW-DF2": 0.91, "RPBE": 1.27}, "agreement": "The slab's 3 methods with dispersion span 0.18 eV, or 23% of r²SCAN+rVV10's value."}, {"quantity": "energy of the highest saddle, from the reactants apart", "eV": {"r²SCAN+rVV10": -2.19, "optB88-vdW": -1.68, "rev-vdW-DF2": -1.62, "RPBE": 0.73}, "agreement": "The slab's 3 methods with dispersion agree on the sign, and span 0.57 eV, or 26% of r²SCAN+rVV10's value. RPBE, without dispersion, has the opposite sign to r²SCAN+rVV10."}, {"quantity": "reaction energy with all the products on the surface, from the reactants apart", "eV": {"r²SCAN+rVV10": -2.9, "optB88-vdW": -2.5, "rev-vdW-DF2": -2.37, "RPBE": -0.24}, "agreement": "The slab's 3 methods with dispersion agree on the sign, and span 0.53 eV, or 18% of r²SCAN+rVV10's value. RPBE, without dispersion, has the same sign as r²SCAN+rVV10."}], "notes": ["Where two minima follow each other on the path, the saddle between them wasn't located. They can differ in conformation or in bonding.", "In optB88-vdW the atoms' moments differ much from r²SCAN+rVV10's in the surface before the step, the path's start, the saddle, the path's end and the settled product.", "In rev-vdW-DF2 the atoms' moments differ much from r²SCAN+rVV10's in the surface before the step, the path's start, the saddle, the path's end and the settled product.", "In RPBE the atoms' moments differ much from r²SCAN+rVV10's in the surface before the step, the path's start, the saddle, the path's end and the settled product."], "states": [{"state": "the saddle", "is": "a saddle", "energy_eV": -2.19, "lengths_Å": {"C117–N82": 1.77, "O116–Ta69": 2.14, "C115–Ta70": 2.18, "C117–Ta70": 2.23, "O118–Ta71": 2.1, "H111–Ta74": 3.07}, "imaginary_wavenumber_per_cm": 455, "bonded_neighbours_Å": {"Ta69": "O116 2.14, N81 2.20, N85 2.21, N53 2.25, N88 2.26, N84 2.32, C115 2.54", "Ta70": "C115 2.18, C117 2.23, N85 2.23, N81 2.30, N82 2.33, N86 2.34, N54 2.41", "Ta71": "O118 2.10, N87 2.13, N83 2.16, N55 2.18, N82 2.32, N86 2.41, C117 2.62", "Ta74": "N58 2.12, N90 2.16, N86 2.18, N89 2.21, N85 2.24", "N82": "C117 1.77, Ta66 2.15, Ta67 2.18, Ta71 2.32, Ta70 2.33, Ta39 2.38", "H111": "C108 1.09", "C115": "O116 1.26, Ru97 1.89, Ta70 2.18, Ta69 2.54", "O116": "C115 1.26, Ta69 2.14", "C117": "O118 1.28, N82 1.77, Ru97 1.95, Ta70 2.23, Ta71 2.62", "O118": "C117 1.28, Ta71 2.10"}, "bader_charges_e": {"Ta69": 2.04, "Ta70": 1.95, "Ta71": 2.04, "Ta74": 1.89, "N82": -1.58, "H111": -0.03, "C115": 0.35, "O116": -1.24, "C117": 0.51, "O118": -1.24, "sum over the atoms from the gas": -1.42}, "moments_muB": {"cell": 0.58, "Ta69": 0.0, "Ta70": 0.0, "Ta71": -0.01, "Ta74": 0.01, "N82": 0.0, "H111": 0.0, "C115": 0.0, "O116": 0.0, "C117": 0.0, "O118": 0.0}, "work_function_eV": 3.38, "dipole_e_Å": 0.3}, {"state": "the settled product", "bonded_neighbours_Å": {"Ta69": "O116 2.16, N85 2.21, N81 2.22, N53 2.23, N84 2.25, N88 2.31, C115 2.75", "Ta70": "N86 2.26, N81 2.28, N85 2.30, N54 2.35, C117 2.26, C115 2.49", "Ta71": "O118 1.93, N87 2.22, N86 2.24, N83 2.27, N55 2.31, C117 2.36", "Ta74": "N58 2.13, N90 2.18, N86 2.18, N89 2.21, N85 2.26, H111 2.25", "N82": "C117 1.43, Ta67 2.07, Ta66 2.08", "H111": "C108 1.11, Ta74 2.25", "C115": "O116 1.23, Ru97 1.80, Ta70 2.49, Ta69 2.75", "O116": "C115 1.23, Ta69 2.16", "C117": "O118 1.43, N82 1.43, Ru97 2.11, Ta70 2.26, Ta71 2.36", "O118": "C117 1.43, Ta71 1.93"}, "bader_charges_e": {"Ta69": 2.01, "Ta70": 1.75, "Ta71": 1.97, "Ta74": 1.92, "N82": -1.36, "H111": -0.12, "C115": 0.52, "O116": -1.27, "C117": 0.28, "O118": -1.09}, "moments_muB": {"cell": -0.08, "Ta69": -0.01, "Ta70": 0.0, "Ta71": 0.0, "Ta74": 0.0, "N82": 0.0, "H111": 0.0, "C115": 0.0, "O116": 0.0, "C117": 0.0, "O118": 0.0}, "work_function_eV": 3.38, "dipole_e_Å": 0.28}], "notes_on_the_results": {"doubts": ["The single point of the surface before the step has a force of 0.10 eV/Å, where the run that made its structure had 0.03. That run had no spin, and the single point has moments.", "The single point of the path's start has a force of 0.12 eV/Å, where the run that made its structure had 0.03. That run had no spin, and the single point has moments.", "The single point of intermediate 1 has a force of 0.16 eV/Å, where the run that made its structure had 0.03. That run had no spin, and the single point has moments.", "The single point of the saddle has a force of 0.19 eV/Å, where the run that made its structure had 0.03. That run had no spin, and the single point has moments.", "The single point of the path's end has a force of 0.17 eV/Å, where the run that made its structure had 0.01. That run had no spin, and the single point has moments.", "The single point of the settled product has a force of 0.18 eV/Å, where the run that made its structure had 0.03. That run had no spin, and the single point has moments."]}}, {"sort": "scission of one of its C–H bonds on the face's metal atoms", "equation": "RuCpEt(CO)₂ → C₉H₉O₂Ru* + H*, by C–H scission, on the face's metal atoms", "reacting_bonds": {"where_the_path's_search_began": "at a C bonded to one C, two H and one Ru, over one Ta atom", "bonds_to_break": ["C109–H114"], "pairs_that_the_search_drew_together": ["H114–Ta69", "C109–Ta69"]}, "outcome": "One saddle was found on the path.", "doubts": ["Some of these results are doubtful; see the notes after them."], "values": [{"quantity": "barrier, from the bound molecule to the highest saddle", "eV": {"r²SCAN+rVV10": 1.42, "optB88-vdW": 1.38, "rev-vdW-DF2": 1.37, "RPBE": 1.56}, "agreement": "The slab's 3 methods with dispersion span 0.05 eV, or 4% of r²SCAN+rVV10's value."}, {"quantity": "energy of the highest saddle, from the reactants apart", "eV": {"r²SCAN+rVV10": -1.56, "optB88-vdW": -1.28, "rev-vdW-DF2": -1.16, "RPBE": 1.02}, "agreement": "The slab's 3 methods with dispersion agree on the sign, and span 0.40 eV, or 26% of r²SCAN+rVV10's value. RPBE, without dispersion, has the opposite sign to r²SCAN+rVV10."}, {"quantity": "reaction energy with all the products on the surface, from the reactants apart", "eV": {"r²SCAN+rVV10": -3.23, "optB88-vdW": -2.88, "rev-vdW-DF2": -2.65, "RPBE": -0.46}, "agreement": "The slab's 3 methods with dispersion agree on the sign, and span 0.58 eV, or 18% of r²SCAN+rVV10's value. RPBE, without dispersion, has the same sign as r²SCAN+rVV10."}], "notes": ["In optB88-vdW the atoms' moments differ much from r²SCAN+rVV10's in the surface before the step, the path's start, the saddle and the path's end.", "In rev-vdW-DF2 the atoms' moments differ much from r²SCAN+rVV10's in the surface before the step, the path's start, the saddle and the path's end.", "In RPBE the atoms' moments differ much from r²SCAN+rVV10's in the surface before the step, the path's start, the saddle and the path's end."], "states": [{"state": "the saddle", "is": "a saddle", "energy_eV": -1.56, "lengths_Å": {"C109–H114": 1.54, "H114–Ta69": 1.82, "C109–Ta69": 2.34}, "imaginary_wavenumber_per_cm": 1165, "bonded_neighbours_Å": {"Ta69": "H114 1.82, N81 2.13, N85 2.20, N84 2.24, N53 2.36, N88 2.42, C109 2.34", "C109": "H113 1.11, C108 1.52, Ru97 2.20, Ta69 2.34", "H114": "Ta69 1.82"}, "bader_charges_e": {"Ta69": 1.97, "C109": -0.46, "H114": -0.18, "sum over the atoms from the gas": -1.78}, "moments_muB": {"cell": 0.09, "Ta69": 0.0, "C109": -0.01, "H114": 0.0}, "work_function_eV": 3.15, "dipole_e_Å": 0.46, "other_bonds_since_the_reactants": "Ta65–C115, Ta65–C117, Ta66–C117, Ta66–O118, Ta68–C115 and Ta68–O116 formed"}, {"state": "the path's end", "is": "a minimum", "energy_eV": -3.23, "lengths_Å": {"C109–H114": 3.37, "H114–Ta69": 3.53, "C109–Ta69": 2.18}, "bonded_neighbours_Å": {"Ta69": "N84 2.08, N81 2.11, N85 2.24, N88 2.25, N53 2.38, C109 2.18", "C109": "H113 1.10, C108 1.52, Ta69 2.18, Ru97 2.26", "H114": "Ta70 1.78"}, "bader_charges_e": {"Ta69": 2.31, "C109": -0.56, "H114": -0.46, "sum over the atoms from the gas": -2.23}, "moments_muB": {"cell": 0.39, "Ta69": 0.0, "C109": 0.0, "H114": 0.0}, "work_function_eV": 3.32, "dipole_e_Å": 0.3, "other_bonds_since_the_reactants": "Ta65–C115, Ta65–C117, Ta66–C117, Ta66–O118, Ta68–C115, Ta68–O116 and Ta70–H114 formed"}], "notes_on_the_results": {"doubts": ["The single point of the surface before the step has a force of 0.10 eV/Å, where the run that made its structure had 0.03. That run had no spin, and the single point has moments.", "The single point of the path's start has a force of 0.18 eV/Å, where the run that made its structure had 0.02. That run had no spin, and the single point has moments.", "The single point of the saddle has a force of 0.14 eV/Å, where the run that made its structure had 0.02. That run had no spin, and the single point has moments.", "The single point of the path's end has a force of 0.19 eV/Å, where the run that made its structure had 0.02. That run had no spin, and the single point has moments."]}}, {"sort": "scission of one of its C–H bonds at the face's N", "equation": "RuCpEt(CO)₂ → C₉H₉O₂Ru* + H*, by C–H scission, with the H going to the face's N", "reacting_bonds": {"where_the_path's_search_began": "at a C bonded to one C and three H, with the molecule's H brought to an N atom bonded to five Ta, and its C to a Ta atom bonded to five N", "bonds_to_form": ["H111–N84"], "bonds_to_break": ["C108–H111"], "pairs_that_the_search_drew_together": ["C108–Ta69"]}, "outcome": "One saddle was found on the path. The product has a lower form, which a learned potential found and DFT relaxed, and the way to it wasn't calculated. The reaction energy is that form's.", "doubts": ["Some of these results are doubtful; see the notes after them."], "values": [{"quantity": "barrier, from the bound molecule to the highest saddle", "eV": {"r²SCAN+rVV10": 1.5, "optB88-vdW": 1.66, "rev-vdW-DF2": 1.59, "RPBE": 1.82}, "agreement": "The slab's 3 methods with dispersion span 0.16 eV, or 11% of r²SCAN+rVV10's value."}, {"quantity": "energy of the highest saddle, from the reactants apart", "eV": {"r²SCAN+rVV10": -1.48, "optB88-vdW": -0.99, "rev-vdW-DF2": -0.94, "RPBE": 1.29}, "agreement": "The slab's 3 methods with dispersion agree on the sign, and span 0.54 eV, or 36% of r²SCAN+rVV10's value. RPBE, without dispersion, has the opposite sign to r²SCAN+rVV10."}, {"quantity": "reaction energy with all the products on the surface, from the reactants apart", "eV": {"r²SCAN+rVV10": -2.42, "optB88-vdW": -1.91, "rev-vdW-DF2": -1.65, "RPBE": 0.36}, "agreement": "The slab's 3 methods with dispersion agree on the sign, and span 0.77 eV, or 32% of r²SCAN+rVV10's value. RPBE, without dispersion, has the opposite sign to r²SCAN+rVV10."}], "notes": ["In optB88-vdW the atoms' moments differ much from r²SCAN+rVV10's in the surface before the step, the path's start, the saddle, the path's end and the settled product.", "In rev-vdW-DF2 the atoms' moments differ much from r²SCAN+rVV10's in the surface before the step, the path's start, the saddle, the path's end and the settled product.", "In RPBE the atoms' moments differ much from r²SCAN+rVV10's in the surface before the step, the path's start, the saddle, the path's end and the settled product."], "states": [{"state": "the saddle", "is": "a saddle", "energy_eV": -1.48, "lengths_Å": {"H111–N84": 1.25, "C108–H111": 1.56, "C108–Ta69": 2.39}, "angles_deg": {"C108–H111–N84": 167}, "imaginary_wavenumber_per_cm": 1285, "bonded_neighbours_Å": {"Ta69": "H111 2.00, N85 2.15, N53 2.18, N81 2.19, N88 2.20, N84 2.25, C108 2.39", "N84": "H111 1.25, Ta69 2.25, Ta37 2.25, Ta72 2.26, Ta68 2.27, Ta65 2.50", "C108": "H112 1.10, H110 1.11, C109 1.52, Ta69 2.39", "H111": "N84 1.25, Ta69 2.00"}, "bader_charges_e": {"Ta69": 2.04, "N84": -1.69, "C108": -0.39, "H111": 0.34, "sum over the atoms from the gas": -1.46}, "moments_muB": {"cell": -0.76, "Ta69": 0.0, "N84": 0.0, "C108": 0.0, "H111": 0.0}, "work_function_eV": 3.21, "dipole_e_Å": 0.4, "other_bonds_since_the_reactants": "Ta65–C115, Ta65–C117, Ta66–C117, Ta66–O118 and Ta68–O116 formed"}, {"state": "the settled product", "bonded_neighbours_Å": {"Ta69": "N84 2.07, N88 2.20, N81 2.29, N85 2.34, N53 2.53, C108 2.21", "N84": "H111 1.01, Ta72 1.97, Ta69 2.07", "C108": "H112 1.11, H110 1.11, C109 1.52, Ta69 2.21", "H111": "N84 1.01"}, "bader_charges_e": {"Ta69": 2.0, "N84": -1.38, "C108": -0.33, "H111": 0.39}, "moments_muB": {"cell": 0.51, "Ta69": -0.01, "N84": 0.0, "C108": 0.0, "H111": 0.0}, "work_function_eV": 3.4, "dipole_e_Å": 0.2}], "notes_on_the_results": {"doubts": ["The single point of the surface before the step has a force of 0.10 eV/Å, where the run that made its structure had 0.03. That run had no spin, and the single point has moments.", "The single point of the path's start has a force of 0.14 eV/Å, where the run that made its structure had 0.02. That run had no spin, and the single point has moments.", "The single point of the saddle has a force of 0.13 eV/Å, where the run that made its structure had 0.01. That run had no spin, and the single point has moments.", "The single point of the path's end has a force of 0.13 eV/Å, where the run that made its structure had 0.03. That run had no spin, and the single point has moments.", "The single point of the settled product has a force of 0.21 eV/Å, where the run that made its structure had 0.02. That run had no spin, and the single point has moments."]}}], "other_sorts_that_were_searched": [{"sort": "scission of its Ru–CO bond", "equation": "RuCpEt(CO)₂ → Ru(C₅H₅)Et(CO)* + CO*", "outcome": "The potential ranked it behind those above, so DFT didn't follow it."}], "rates": {"about": "Rates are by transition-state theory, from each named method's energies on r²SCAN+rVV10's structures, with a value for each temperature. The spread is the range of the methods' logarithms. rev-vdW-DF2 and optB88-vdW are close kin, so their agreement shows little. Gases are ideal, with their translation, rigid rotation, symmetry number and spin. Calculated vibrations are r²SCAN+rVV10's harmonic ones, of the whole molecule and of the surface's light atoms that it engages. A small imaginary one counts as real, and any under 50 cm⁻¹ is raised to that. Estimated vibrations come from a rule of ours, which turns a gas's rigid motions into soft vibrations and is fitted to calculated ones, so their prefactors are only typical ones. On 919 calculated states, most of them outside that fit, it misses the free energy's thermal part by 12% on average (about 13-fold in a rate at 280 °C), and by far more with bulky ligands, so it's shifted to match a like calculated state where there is one. Every site is taken to cover 0.2 nm², to match the calculated one, to ignore its neighbours and to trap each molecule that strikes it while it's empty. Desorption follows from that by detailed balance. “At once” marks a constant over kT/h, about 10¹³ s⁻¹, where this theory fails and no spread is given. A reaction's rate is how fast an unreacted site is converted for good, if that were its only reaction. A product can fall back until its by-product leaves, or until a further step uses it up, which is assumed to take a second. Only the time that a site spends unreacted is counted, so a rate can exceed that step's. An H atom that splits off an arriving molecule on a metal is assumed not to return. The rate includes the wait for a molecule, so it can't exceed the collisions, and methods that all reach that limit may still differ on the barrier. Tunnelling, other conformers and a weakly bound molecule's free gliding are left out, so the spread isn't the whole error. These are single steps on an ideal face, and not rates of growth.", "celsius": [150, 250, 350, 450], "gas_pressure_Pa": 10, "log10_collisions_with_a_site_per_second": [4.2, 4.2, 4.1, 4.1], "the_whole_molecule": {"vibrations": "calculated", "entropy_of_adsorption_J_per_mol_K_at_250_C_and_1_bar": -234, "desorption": {"log10_prefactor_per_second_at_250_C": 20.2, "arrhenius_activation_energy_eV_at_250_C": {"r²SCAN+rVV10": 2.96, "rev-vdW-DF2": 2.51, "optB88-vdW": 2.64}, "log10_rate_constant_per_second": {"r²SCAN+rVV10": [-15.2, -8.4, -3.8, -0.5], "rev-vdW-DF2": [-9.8, -4.0, -0.2, 2.6], "optB88-vdW": [-11.3, -5.3, -1.2, 1.7], "spread": [5.4, 4.4, 3.6, 3.1]}}, "log10_share_of_sites_taken_if_it_did_not_react": {"r²SCAN+rVV10": [0.0, 0.0, 0.0, 0.0], "rev-vdW-DF2": [0.0, 0.0, 0.0, 0.0], "optB88-vdW": [0.0, 0.0, 0.0, 0.0], "spread": [0.0, 0.0, 0.0, 0.0]}}, "reactions": [{"equation": "RuCpEt(CO)₂ → Ru(C₅H₅)(CO)₂* + Et*", "vibrations": "calculated", "over_its_transition_state_from_the_bound_molecule": {"log10_prefactor_per_second_at_250_C": 13.2, "arrhenius_activation_energy_eV_at_250_C": {"r²SCAN+rVV10": 0.56, "rev-vdW-DF2": 0.56, "optB88-vdW": 0.6}, "log10_rate_constant_per_second": {"r²SCAN+rVV10": [6.5, 7.8, 8.7, 9.3], "rev-vdW-DF2": [6.5, 7.8, 8.7, 9.3], "optB88-vdW": [6.1, 7.4, 8.4, 9.0], "spread": [0.4, 0.4, 0.3, 0.3]}}, "log10_reverse_rate_constant_per_second": {"r²SCAN+rVV10": [-8.2, -4.2, -1.4, 0.6], "rev-vdW-DF2": [-5.8, -2.2, 0.3, 2.1], "optB88-vdW": [-7.3, -3.4, -0.8, 1.2], "spread": [2.4, 2.0, 1.7, 1.5]}, "log10_chance_that_a_colliding_molecule_reacts_before_it_leaves": {"r²SCAN+rVV10": [0.0, 0.0, 0.0, 0.0], "rev-vdW-DF2": [0.0, 0.0, 0.0, 0.0], "optB88-vdW": [0.0, 0.0, 0.0, 0.0], "spread": [0.0, 0.0, 0.0, 0.0]}, "log10_rate_per_site_per_second_if_it_were_the_only_reaction": {"r²SCAN+rVV10": [4.2, 4.2, 4.1, 4.1], "rev-vdW-DF2": [4.2, 4.2, 4.1, 4.1], "optB88-vdW": [4.2, 4.2, 4.1, 4.1], "spread": [0.0, 0.0, 0.0, 0.0]}}, {"equation": "RuCpEt(CO)₂ → RuC₉H₁₀O₂*, with new covalent bonds", "note": "By r²SCAN+rVV10 at 150 °C its product mostly falls back, so its rate rests on the assumed further step, and would be higher if that is quicker.", "vibrations": "calculated and estimated", "over_its_transition_state_from_the_bound_molecule": {"log10_prefactor_per_second_at_250_C": 12.8, "log10_rate_constant_per_second": {"r²SCAN+rVV10": [3.4, 5.2, 6.4, 7.3], "rev-vdW-DF2": [2.0, 4.0, 5.4, 6.5], "optB88-vdW": [1.2, 3.4, 4.9, 6.0], "spread": [2.2, 1.8, 1.5, 1.3]}}, "log10_rate_per_site_per_second_if_it_were_the_only_reaction": {"r²SCAN+rVV10": [-0.9, -0.7, -0.6, -0.5], "rev-vdW-DF2": [-1.8, -1.5, -1.2, -1.0], "optB88-vdW": [-1.8, -1.4, -1.2, -1.0], "spread": [0.9, 0.8, 0.6, 0.5]}}, {"equation": "RuCpEt(CO)₂ → C₉H₉O₂Ru* + H*, by C–H scission, on the face's metal atoms", "note": "By r²SCAN+rVV10 at 450 °C its H could return within a second, so its rate holds only if that H is carried off.", "vibrations": "calculated and estimated", "over_its_transition_state_from_the_bound_molecule": {"log10_prefactor_per_second_at_250_C": 13.2, "log10_rate_constant_per_second": {"r²SCAN+rVV10": [-2.9, 0.2, 2.3, 3.8], "rev-vdW-DF2": [-2.2, 0.7, 2.7, 4.2], "optB88-vdW": [-2.4, 0.6, 2.6, 4.1], "spread": [0.7, 0.5, 0.4, 0.4]}}, "log10_rate_per_site_per_second_if_it_were_the_only_reaction": {"r²SCAN+rVV10": [-2.9, 0.2, 2.3, 3.6], "rev-vdW-DF2": [-2.2, 0.7, 2.7, 3.8], "optB88-vdW": [-2.4, 0.6, 2.6, 3.8], "spread": [0.7, 0.5, 0.4, 0.2]}}, {"equation": "RuCpEt(CO)₂ → C₉H₉O₂Ru* + H*, by C–H scission, with the H going to the face's N", "note": "By r²SCAN+rVV10 at 150 °C its product mostly falls back, so its rate rests on the assumed further step, and would be higher if that is quicker.", "vibrations": "calculated and estimated", "over_its_transition_state_from_the_bound_molecule": {"log10_prefactor_per_second_at_250_C": 13.2, "log10_rate_constant_per_second": {"r²SCAN+rVV10": [-3.8, -0.6, 1.6, 3.3], "rev-vdW-DF2": [-4.9, -1.4, 0.9, 2.6], "optB88-vdW": [-5.8, -2.1, 0.3, 2.1], "spread": [2.0, 1.5, 1.3, 1.2]}}, "log10_rate_per_site_per_second_if_it_were_the_only_reaction": {"r²SCAN+rVV10": [-6.6, -5.3, -4.5, -3.8], "rev-vdW-DF2": [-10.3, -8.3, -7.0, -6.0], "optB88-vdW": [-8.8, -7.1, -6.0, -5.1], "spread": [3.7, 3.0, 2.5, 2.2]}}]}, "notes_on_the_results": {"doubts": ["The single point of the surface alone has a force of 0.10 eV/Å, where the run that made its structure had 0.03. That run had no spin, and the single point has moments.", "The single point of the bound molecule has a force of 0.13 eV/Å, where the run that made its structure had 0.02. That run had no spin, and the single point has moments."]}, "run_times": ["placing of the adsorbate's starts, by geometry alone: 6 s on 4 vCPUs (Intel Xeon).", "relaxations with a learned potential, and not DFT, 2 runs (118 atoms): 3 to 22 s each on one shared H100.", "anneals by molecular dynamics, and relaxations with a learned potential, and not DFT, 6 runs (118 atoms): 33 to 65 s each on one shared H100.", "search for poses with the learned potential PET-MAD-S 1.6.0 and D3 (118 atoms): 896 s on 16 vCPUs (AMD EPYC).", "r²SCAN+rVV10 relaxation, with the learned potential PET-MAD choosing the steps, 11 runs (96 to 118 atoms): 387 to 4,245 s each on 16 vCPUs (AMD EPYC, Intel Xeon).", "r²SCAN+rVV10 single point, with a search for lower electronic states, 22 runs (96 to 118 atoms): 3,287 to 13,474 s each on 32 vCPUs (AMD EPYC, Intel Xeon).", "r²SCAN+rVV10 relaxation of a molecule in the DFT code, with the learned potential PET-MAD choosing the steps (22 atoms): 73 s on 8 vCPUs (AMD EPYC).", "r²SCAN+rVV10 single point of a molecule in the DFT code, with a search for lower electronic states (22 atoms): 77 s on 8 vCPUs (AMD EPYC).", "search for the step's paths with the learned potential PET-MAD and D3(BJ), 4 runs (118 atoms): 2,231 to 4,484 s each on 32 vCPUs (AMD EPYC, Intel Xeon).", "r²SCAN+rVV10 search for saddles and their ends in the DFT code, with the learned potential PET-MAD choosing the steps, 4 runs (118 atoms): 7,954 to 22,407 s each on 32 vCPUs (AMD EPYC, Intel Xeon).", "rev-vdW-DF2 single point, with a search for lower electronic states, 14 runs (96 to 118 atoms): 498 to 1,525 s each on 32 vCPUs (AMD EPYC, Intel Xeon).", "optB88-vdW single point, with a search for lower electronic states, 14 runs (96 to 118 atoms): 530 to 1,807 s each on 32 vCPUs (AMD EPYC, Intel Xeon).", "RPBE single point, with a search for lower electronic states, 14 runs (96 to 118 atoms): 717 to 3,557 s each on 32 vCPUs (AMD EPYC, Intel Xeon).", "rev-vdW-DF2 single point of a molecule in the DFT code, with a search for lower electronic states (22 atoms): 69 s on 8 vCPUs (AMD EPYC).", "optB88-vdW single point of a molecule in the DFT code, with a search for lower electronic states (22 atoms): 156 s on 8 vCPUs (Intel Xeon).", "RPBE single point of a molecule in the DFT code, with a search for lower electronic states (22 atoms): 42 s on 8 vCPUs (AMD EPYC).", "rev-vdW-DF2 single points on 3 structures in the DFT code, with a search for lower electronic states, 2 runs (118 atoms): 1,791 to 2,638 s each on 32 vCPUs (AMD EPYC, Intel Xeon).", "optB88-vdW single points on 3 structures in the DFT code, with a search for lower electronic states, 2 runs (118 atoms): 1,968 to 2,117 s each on 32 vCPUs (AMD EPYC, Intel Xeon).", "RPBE single points on 3 structures in the DFT code, with a search for lower electronic states, 2 runs (118 atoms): 2,896 to 5,413 s each on 32 vCPUs (AMD EPYC, Intel Xeon).", "r²SCAN+rVV10 search for saddles and their ends in the DFT code, with the learned potential PET-MAD choosing the steps, 4 runs (118 atoms): 15,241 to 24,433 s each on 16 vCPUs (Intel Xeon).", "r²SCAN+rVV10 force constants by finite differences in the DFT code, 33 runs (96 to 118 atoms): 755 to 4,756 s each on 16 vCPUs (AMD EPYC, Intel Xeon).", "r²SCAN+rVV10 force constants by finite differences in the DFT code (22 atoms): 1,392 s on 8 vCPUs (Intel Xeon)."]}